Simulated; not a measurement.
{"formula": "MoRu2Zn", "space_group": "Fm-3m", "property": "orbital make-up of the electronic states", "method": {"name": "r²SCAN, with Löwdin's projections of the states", "program": "our DFT code", "known_error": "In our tests on 61 crystals, our DFT code and VASP agreed within 0.05 eV on a centre and 1 point on a share nine times in ten, but another choice of orbitals often changes a share by 10 to 60% of itself, and typically moves a centre by 0.1 eV, or by 0.3 for an early metal's d and 0.7 for a metal's p."}, "notes": ["Our DFT code projects the states on free atoms' orbitals, made orthogonal by Löwdin's method, and our own script averages over energy, so counts and shares are approximate.", "A shell's centre is the mean energy of the middle 80% of its filled states, over all its element's atoms, and its marks are the means around their 10% and 90% points. Its count includes its share of the bonds, so a formally empty shell has one too.", "In our tests against measurement (in arXiv:1505.05245 and arXiv:2007.11150), r²SCAN put the d states of Zn and Cd 1.6 to 3.2 eV too high.", "Energies are from the Fermi level, and states are counted down to −12 eV, or −17 for Mo 4d and Zn 3d. A shell may have gaps between its marks, so its centre is a mean and needn't be a level. Weight in a distant band can pull a mark far out, and the centre too.", "Densities of states are of both spins, and are converged to about 5%, except beside narrow peaks and in dips. Those at the Fermi level are averaged over about 0.1 eV, so beside a steep edge they take in its tail.", "The rest of the states lies in shells that aren't named, such as most elements' outer s, or in no orbital, as between the atoms. Most metals' empty p shells aren't projected on, so their neighbours' counts and shares take in part of that weight."], "values": {"filled_shells": {"Mo 4d": {"electrons_per_atom": 5.1, "centre_eV": -3.71, "lower_mark_eV": -5.8, "upper_mark_eV": -1.6}, "Ru 4d": {"electrons_per_atom": 7.4, "centre_eV": -2.93, "lower_mark_eV": -5.4, "upper_mark_eV": -1.0}, "Zn 3d": {"electrons_per_atom": 9.9, "centre_eV": -7.4, "lower_mark_eV": -7.5, "upper_mark_eV": -6.5}}, "states_at_the_fermi_level_per_eV_per_atom": 0.19, "mean_states_per_eV_per_atom_in_ranges_from_the_fermi_level": {"−1.5 to 0 eV": 0.64, "−0.3 to 0 eV": 0.16, "0 to 0.3 eV": 0.25, "0 to 1.5 eV": 1.17}, "shares_at_the_fermi_level_percent": {"Ru 4d": 43, "Mo 4d": 40, "Zn 3d": 1, "the rest": 16}, "states_at_the_fermi_level_per_eV_per_atom_of_its_element": {"Mo 4d": 0.3, "Ru 4d": 0.16, "Zn 3d": 0.01}}, "structure": {"cell": {"a": 6.072}, "sites": [["Mo", "4a", 0, 0, 0], ["Ru", "8c", 0.25, 0.25, 0.25], ["Zn", "4b", 0.5, 0.5, 0.5]], "relaxed_in": "r²SCAN", "starting_structure": "a calculated one from the Alexandria database"}, "ground_state": {"method": "r²SCAN", "program": "our DFT code", "energy_above_hull_meV_per_atom": 0, "magnetic_order": "none"}, "notes_on_the_results": {"notes": ["Within 1.5 eV of the Fermi level the density of states, per eV and atom and averaged over about 0.1 eV, is highest (2.07) at +0.80 eV. Within 1.5 eV of the Fermi level it is lowest (0.15) at −0.20 eV."]}, "run_times": {"this_property": ["Our DFT code, r²SCAN single point with density of states (4 atoms, 10×10×10 k-mesh, 19×19×19 k-mesh for the density of states): 13 s on 4 vCPUs (AMD EPYC)."]}}